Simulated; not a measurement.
{"formula": "TbBi2O4Br", "space_group": "P4/mmm", "property": "point defect", "of": {"defect": "F on O's site"}, "method": {"name": "HSE06 supercell at one k-point, with the atoms held where r²SCAN left them after a search in PBEsol, and corrected for its size", "program": "VASP 6.6.1, with our DFT code for the band gap and the permittivities, and pydefect 0.10.1 for the correction"}, "notes": ["Charges from +1 to −1 were calculated, in a supercell of 64 atoms whose images lie 11.0 Å apart. There, at one mean-value k-point, away from Γ, VASP relaxed nine defect structures with PBEsol, and then, with r²SCAN, the best at each charge that the defect held. A relaxation stops, often at its first step in the second functional, once it is predicted to gain under 4 meV more in the first or 8 meV in the second, and that gain is counted. One that runs out of steps may have up to 50 meV left. The size correction (after Kumagai and Oba) uses a static permittivity of 16 to 28 by axis.", "Only the nearest neighbours are listed, so longer bonds may be left out.", "A shallow level's depth isn't the hybrid's own, since the model takes its mass and permittivity from the study in r²SCAN.", "The remaining notes are on the crystal's structure and ground state.", "Tb is calculated as trivalent, with its 4f electrons held in the core, so their moment and levels are left out. Its PAW file is pslibrary's, regenerated with an added f projector that was set by agreement with VASP.", "Tb's filled 4f level can really lie above the anions' bands, and narrow the gap greatly.", "The gap in r²SCAN is typically 20 to 30% too narrow, by our tests.", "With spin–orbit coupling a gap in r²SCAN is usually too narrow, so it needn't be nearer the real one than the gap without.", "The ground state's values with spin–orbit coupling are our DFT code's without it, plus the changes that VASP finds in r²SCAN, since our DFT code can't add it with our PAW files that hold 4f electrons in the core."], "caution": "Some of these results are doubtful; see the notes after them.", "values": {"host_band_gap_eV": 2.27, "stable_charges": [1, 0], "transition_levels": [{"charges": "+1/0", "above_valence_band_eV": 2.27, "below_conduction_band_eV": 0.0, "kind": "shallow donor"}]}, "structure": {"cell": {"a": 3.886, "c": 9.265}, "sites": [["Tb", "1a", 0, 0, 0], ["Bi", "2h", 0.5, 0.5, 0.2683], ["O", "4i", 0, 0.5, 0.1497], ["Br", "1b", 0, 0, 0.5]], "relaxed_in": "r²SCAN", "starting_structure": "a measured one from the Crystallography Open Database"}, "ground_state": {"method": "r²SCAN", "program": "our DFT code", "energy_above_hull_meV_per_atom": 0, "magnetic_order_without_4f_moments": "none"}, "notes_on_the_results": {"notes": ["VASP then ran HSE06 on two of the defect's structures and on the perfect cell, with the atoms held. Those are the states that were stable in r²SCAN or might become so, and the hybrid hasn't tested any other charge. The valence-band top is the perfect cell's highest level, moved by r²SCAN's step from its k-point to the true top, and the gap of 2.3 eV is HSE06's by our DFT code. These values leave out spin–orbit coupling, which narrows the ground state's gap by 0.18 eV. The 4f electrons of Tb are held in the core, so any band edge, level or trapping that they would bring is left out.", "As the Fermi level rises through the gap, the defect's charge goes from +1 to 0. (+1/0) is shallow: no deeper state of its electron was found, and a hydrogen-like model with a calculated band mass of 0.27 free-electron masses binds it by under 0.01 eV. No negative state was found to be stable in the gap.", "Counting from the valence-band top, the study from r²SCAN's energies, in the same gap, has (+1/0) shallow, under 0.01 eV from the conduction-band bottom by a hydrogen-like model.", "At a charge of +1, it has 2 Bi at 2.41 Å, 2 Tb at 2.48 Å and 5 O at 2.69 to 2.73 Å, where O had 2 Bi at 2.23 Å, 2 Tb at 2.39 Å and 5 O at 2.75 to 2.77 Å.", "In HSE06 some of the charge is in a band at a charge of 0, so that state is left out.", "At a charge of −1 the extra electrons spread widely from each of the search's usual starting structures that settled in PBEsol, whose conduction band lies too low. So three distorted starting structures were relaxed again at a k-point where that band lies 1.07 eV higher. The lowest structure that kept those electrons localised was relaxed in r²SCAN at the usual k-point, and kept them there too.", "These further numbers aren't settled. A state at a charge of 0 isn't counted, since some of the charge is in a band. If it is counted, then by HSE06's own states, at +1 and 0, (+1/0) lies 0.51 eV inside the conduction band. The energy of so spread an electron depends on the cell. At its one k-point, the perfect crystal's lowest empty level lies 0.74 eV above the conduction-band bottom, and the electron gains up to 0.12 eV by exchange with itself.", "The remaining notes are on the crystal's structure and ground state.", "The ground state's band edges weren't searched for again with spin–orbit coupling, so its gap with that may be too wide."], "on_the_method": {"known_error": "Twenty donors' levels were 0.13 eV from measured ones on average, but the eight deeper than 0.1 eV were 0.3 off and the worst 1.2."}}, "run_times": {"this_property": ["Our DFT code, r²SCAN single point, 2 runs (8 atoms): 11 s (72 k-points) and 13 s (256 k-points) on 4 vCPUs (Intel Xeon).", "Our DFT code, HSE06 single point with band energies (8 atoms, 72 k-points, bands at 2 k-points): 33 s on 16 vCPUs (Intel Xeon).", "Our DFT code, r²SCAN single point with band energies (8 atoms, 128 k-points, bands at 4 k-points): 14 s on 4 vCPUs (Intel Xeon).", "Our DFT code, r²SCAN DFPT Γ-point phonons, permittivity and Born charges with their ground state (8 atoms, 100 k-points, 400-point k-mesh for the field's response in a reduced basis, 1,176-point k-mesh for the sum of the electric susceptibility): 80 s on 16 vCPUs (AMD EPYC).", "pydefect, finite-size charge corrections, 10 runs: 1 to 2 s each on 4 vCPUs (AMD EPYC), summing to 18 s.", "Its runs, timed or not, include those on the perfect crystal, and the semilocal search for the defect's structures."]}}